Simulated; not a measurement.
{"formula": "La2Ru", "space_group": "P4_2/mnm", "property": "relaxed structure and formation energy", "method": {"name": "r²SCAN", "program": "dft", "known_error": "On alloys and other crystals with few anions or none in our tests, it missed measured formation enthalpies by 0.05 eV per atom and volumes by 1.5% on average. Its competing phases and elements may have used any of our builds. Put on one zero, their energies agreed within 0.13 meV per atom in nine of ten, but about one magnetic run in fifty ended in another state."}, "notes": ["A learned potential took the relaxation's first steps, and DFT finished it. No distortion of lower symmetry was looked for, except any that an order of spins or orbitals brings, so the crystal may be unstable against one.", "The hull is built from a list of measured and predicted phases of these elements, in the same method. Most of those were relaxed by a learned potential and then loosely by DFT, which in a few left the potential's cell as it was.", "In our tests the cohesive energies of 22 transition metals missed by 0.4 eV per atom on average, and a compound carries its elements' errors in proportion.", "The states at the Fermi level are averaged over about 0.1 eV.", "The formation energy is relative to double hcp La and hcp Ru."], "values": {"formation_energy_eV_per_atom": -0.283, "energy_above_hull_meV_per_atom": 36, "cohesive_energy_eV_per_atom": 5.0, "band_gap_eV": 0.0, "states_at_fermi_level_per_eV_per_atom": 0.39, "unenhanced_sommerfeld_coefficient_mJ_per_K2_per_mol_of_atoms": 0.92, "density_g_per_cm3": 6.54, "volume_Å3_per_atom": 32.09, "magnetic_order": "none", "dimensions_of_bonding": 3, "is_polar": false, "nearest_neighbours_Å": {"La–Ru": 2.85}, "neighbours": {"La": "3 Ru (2 at 2.85 and 1 at 2.87 Å) and 9 La (1 at 3.77 and 8 at 4.04 Å)", "Ru": "6 La (4 at 2.85 and 2 at 2.87 Å) [octahedron, angles 83 to 97°]"}, "lowest_mixture_of_other_formulas": [{"formula": "La7Ru3", "space_group": "Pnma", "share_of_atoms": 0.833, "formation_energy_eV_per_atom": -0.297, "structure_is_from": "the Materials Project"}, {"formula": "LaRu", "space_group": "P6_3/mmc", "share_of_atoms": 0.167, "formation_energy_eV_per_atom": -0.244, "structure_is_from": "OQMD"}], "energy_above_that_mixture_meV_per_atom": 5}, "structure": {"cell": {"a": 6.719, "c": 4.264}, "sites": [["La", "4f", 0.3017, 0.3017, 0], ["Ru", "2a", 0, 0, 0]], "relaxed_in": "r²SCAN", "before_relaxation": {"source": "a calculated one from the Alexandria database", "space_group": "Pnnm", "cell": {"a": 6.681, "b": 6.768, "c": 4.248}, "sites": [["La", "4g", 0.2745, 0.3281, 0], ["Ru", "2a", 0, 0, 0]]}}, "notes_on_the_results": {"notes": ["The crystal's relaxation began in space group Pnnm with 6 atoms in the primitive cell, and ended within 0.03 Å of the higher symmetry of space group P4_2/mnm.", "The crystal lies 36 meV per atom above another structure of this formula, one from OQMD in space group Pnma. That structure has a formation energy of −0.319 eV per atom and 27.9 Å³ per atom, and is listed with 12 atoms in its primitive cell. On its own mesh of k-points, that structure's gap is zero in r²SCAN.", "No lower state came from starting with parallel spins."]}, "run_times": {"relaxation_and_ground_state": ["The learned potential PET-MAD, first guess at the structure, which DFT may not use (6 atoms): 15 s on 4 vCPUs (AMD EPYC).", "r²SCAN single point, 4 runs (6 atoms): from 6 s (160 k-points, light settings) to 21 s (160 k-points, spin-polarised, light settings) on 4 vCPUs (Intel Xeon), summing to 59 s.", "r²SCAN relaxation, 2 runs (6 atoms, 192 k-points): 17 s (2 steps) and 31 s (7 steps) on 4 vCPUs (Intel Xeon).", "r²SCAN relaxation (6 atoms, 448 k-points, 5 steps): 7 s on 16 vCPUs (AMD EPYC).", "r²SCAN single point with band energies (6 atoms, 224 k-points, bands at 222 k-points): 8 s on 16 vCPUs (Intel Xeon).", "Together these used 12 vCPU-minutes."]}}